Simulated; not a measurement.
{"material": "amorphous P₀.₇Mg₀.₃O₂.₀₅ on Si", "family": "amorphous insulators on silicon, germanium and other cubic channels", "design": {"channel": "Si", "host": "P", "guest": "Mg", "share": 0.3, "nitrogen": 0}, "what": "one periodic stack of amorphous P₀.₇Mg₀.₃O₂.₀₅ and Si(001), with two interfaces", "formula": "Mg12O98P28Si88", "method": "A stack is periodic, with two abrupt interfaces on Si(001), and has no native oxide, interlayer, hydrogen or fixed charge. The insulator has just enough extra anions to take the electrons of the faces' cut bonds. The insulator was melted and quenched between the faces by the learned potential PET-MAD, with every mass set to 25 u, under restraints that keep the channel whole, its back bonds free of anions, the anions apart and the film unpolarised. Then r²SCAN relaxed it for up to about eight steps at one k-point, with the channel's inner planes held, and lined up the two sides by the potentials at their atoms. The insulator's edges are medians over 6 cells of the glass alone, which PET-MAD quenched and r²SCAN relaxed. They are from PBE0 with 1/ε∞ of exact exchange, in one snapshot of PET-MAD's zero-point and 300 K vibrations. The channel's edges are HSE06's at r²SCAN's lattice, with the valence edge raised as spin–orbit coupling raises r²SCAN's. The code is our DFT code, but for the channel's lattice and spin–orbit shift and the glass's ε∞, which are VASP's.", "check_against_measurements": {"summary": "This method failed its check, against internal photoemission from one group on 12 channels and photoemission from seven groups on silicon. Between channels, a change in the insulator's conduction edge over the channel's valence edge was 0.68 eV off (root mean square), where 0.5 was allowed and predicting no change gives 0.70. A change of insulator was 0.69 eV off for electrons, against 0.64, and 0.87 for holes, against 0.92. Without silica, both were about twice as far off as predicting no change. Against internal photoemission, the conduction edges of insulators other than silica lay 0.5 eV too low on silicon, on average, and 0.5 eV too high on germanium. Barriers for holes were 0.7 eV too high on average, and Al₂O₃'s and HfO₂'s on silicon 0.9 to 2.3 eV too high. Nine of the alloy channels weren't compared, SiGe among them. The channel's gap, which the barrier for electrons subtracts, is unchecked, as are the density, the permittivity and the bonds.", "properties": {}}, "caveats": ["The potential feels no long-range field, and it sets where the ions near the interface end up, and so the interface's dipole. Melting eight pairs again in r²SCAN moved their mean barriers by up to 0.7 eV, and the standard errors leave that out.", "A stack has a gap if r²SCAN gives it over 0.3 eV at its one k-point. The others are averaged in, and the mean is unsound if they are the majority.", "By our own rule, a cell is partly crystallised if its cations' strongest Bragg peak is over half a perfect crystal's. Glassy ones have 0.15 to 0.4 of it, and some lie between.", "The hybrid's gaps of these glasses can miss those of real films by about 2 eV either way. Silica's is 9.9 eV against a measured 8.9 (Afanas'ev and Stesmans, 2000)."], "this_stack": {"electron_barrier_ev": 3.779, "hole_barrier_ev": 4.482, "r2scan_gap_at_one_k_point_ev": 1.254}, "mean_of_all_stacks": {"electron_barrier_ev": null, "hole_barrier_ev": null, "percent_with_a_gap": 30.0}, "partly_crystallised": false, "strongest_bragg_peak_of_the_cations": 0.283, "mean_atom_of_the_channel_faces": {"bonds_to_insulator_anions": 2.375, "bonds_to_insulator_cations": 0.125, "bonds_along_the_face": 0.0, "share_with_under_four_bonds": 0.0}, "largest_force_left_ev_angstrom": 0.111, "quench_ps": 14.4, "structure_from_learned_potential": {"lattice_angstrom": [[10.88, 0.0, 0.0], [0.0, 10.88, 0.0], [0.0, 0.0, 33.4]], "sites_fractional": [["Si", 0.9798, 0.9679, 0.4031], ["Si", 0.2035, 0.3406, 0.4213], ["Si", 0.0113, 0.5212, 0.4301], ["Si", 0.222, 0.7271, 0.4055], ["Si", 0.5214, 0.0167, 0.4014], ["Si", 0.7221, 0.2201, 0.4074], ["Si", 0.4609, 0.4754, 0.4136], ["Si", 0.7771, 0.7606, 0.4078], ["Si", 0.1008, 0.397, 0.3631], ["Si", 0.3708, 0.1285, 0.3663], ["Si", 0.1256, 0.87, 0.3633], ["Si", 0.3722, 0.6199, 0.3681], ["Si", 0.6139, 0.3726, 0.3704], ["Si", 0.8727, 0.1223, 0.3674], ["Si", 0.6347, 0.8691, 0.3647], ["Si", 0.893, 0.6048, 0.3689], ["Si", 0.997, 0.2484, 0.3264], ["Si", 0.2521, 0.0013, 0.3257], ["Si", 0.9968, 0.7429, 0.3255], ["Si", 0.2484, 0.5006, 0.3252], ["Si", 0.4971, 0.2489, 0.3262], ["Si", 0.7512, 0.9997, 0.3246], ["Si", 0.4985, 0.7473, 0.327], ["Si", 0.7478, 0.4961, 0.3289], ["Si", 0.125, 0.125, 0.285], ["Si", 0.375, 0.375, 0.285], ["Si", 0.125, 0.625, 0.285], ["Si", 0.375, 0.875, 0.285], ["Si", 0.625, 0.125, 0.285], ["Si", 0.875, 0.375, 0.285], ["Si", 0.625, 0.625, 0.285], ["Si", 0.875, 0.875, 0.285], ["Si", 0.0, 0.0, 0.2443], ["Si", 0.25, 0.25, 0.2443], ["Si", 0.0, 0.5, 0.2443], ["Si", 0.25, 0.75, 0.2443], ["Si", 0.5, 0.0, 0.2443], ["Si", 0.75, 0.25, 0.2443], ["Si", 0.5, 0.5, 0.2443], ["Si", 0.75, 0.75, 0.2443], ["Si", 0.125, 0.375, 0.2036], ["Si", 0.375, 0.125, 0.2036], ["Si", 0.125, 0.875, 0.2036], ["Si", 0.375, 0.625, 0.2036], ["Si", 0.625, 0.375, 0.2036], ["Si", 0.875, 0.125, 0.2036], ["Si", 0.625, 0.875, 0.2036], ["Si", 0.875, 0.625, 0.2036], ["Si", 0.0, 0.25, 0.1629], ["Si", 0.25, 0.0, 0.1629], ["Si", 0.0, 0.75, 0.1629], ["Si", 0.25, 0.5, 0.1629], ["Si", 0.5, 0.25, 0.1629], ["Si", 0.75, 0.0, 0.1629], ["Si", 0.5, 0.75, 0.1629], ["Si", 0.75, 0.5, 0.1629], ["Si", 0.125, 0.125, 0.1221], ["Si", 0.375, 0.375, 0.1221], ["Si", 0.125, 0.625, 0.1221], ["Si", 0.375, 0.875, 0.1221], ["Si", 0.625, 0.125, 0.1221], ["Si", 0.875, 0.375, 0.1221], ["Si", 0.625, 0.625, 0.1221], ["Si", 0.875, 0.875, 0.1221], ["Si", 0.9984, 0.0048, 0.0818], ["Si", 0.2584, 0.2449, 0.0826], ["Si", 0.0051, 0.4973, 0.0824], ["Si", 0.2448, 0.7427, 0.0785], ["Si", 0.5007, 0.0059, 0.0816], ["Si", 0.7476, 0.2532, 0.0785], ["Si", 0.4909, 0.4975, 0.0782], ["Si", 0.7499, 0.7484, 0.0827], ["Si", 0.1556, 0.3944, 0.0448], ["Si", 0.3917, 0.1391, 0.0397], ["Si", 0.1255, 0.8824, 0.0417], ["Si", 0.3136, 0.5638, 0.0395], ["Si", 0.6128, 0.3736, 0.0356], ["Si", 0.895, 0.1454, 0.0391], ["Si", 0.637, 0.8842, 0.0431], ["Si", 0.8821, 0.6295, 0.0438], ["Si", 0.0643, 0.2401, 0.0007], ["Si", 0.2614, 0.0068, 0.0044], ["Si", 0.9796, 0.7797, 0.0038], ["Si", 0.308, 0.5077, 0.9706], ["Si", 0.5018, 0.3042, 0.9769], ["Si", 0.7859, 0.9949, 0.0046], ["Si", 0.4921, 0.8406, 0.9944], ["Si", 0.7597, 0.5042, 0.0046], ["O", 0.5889, 0.386, 0.9448], ["O", 0.5999, 0.4338, 0.5876], ["Mg", 0.5872, 0.7053, 0.8373], ["O", 0.6747, 0.2496, 0.8898], ["O", 0.5241, 0.9475, 0.9619], ["Mg", 0.5137, 0.4821, 0.6351], ["O", 0.3474, 0.3746, 0.4223], ["O", 0.9522, 0.5408, 0.9206], ["O", 0.7794, 0.6017, 0.523], ["O", 0.4951, 0.0839, 0.6416], ["Mg", 0.1496, 0.46, 0.5103], ["P", 0.6218, 0.3731, 0.8985], ["P", 0.8159, 0.3218, 0.4588], ["O", 0.9461, 0.6681, 0.7257], ["O", 0.9404, 0.1067, 0.9159], ["P", 0.8255, 0.5019, 0.9362], ["O", 0.7145, 0.4942, 0.7463], ["P", 0.4612, 0.6836, 0.9233], ["O", 0.0168, 0.2988, 0.8794], ["P", 0.8361, 0.4104, 0.7449], ["O", 0.3753, 0.8121, 0.6713], ["P", 0.8349, 0.8377, 0.8499], ["O", 0.6046, 0.0238, 0.8993], ["Mg", 0.6982, 0.1023, 0.8569], ["P", 0.7211, 0.2525, 0.7951], ["P", 0.6236, 0.2975, 0.5927], ["O", 0.8397, 0.408, 0.9716], ["P", 0.1775, 0.1859, 0.5452], ["O", 0.41, 0.8605, 0.5075], ["O", 0.125, 0.4297, 0.4526], ["O", 0.9187, 0.4255, 0.7804], ["O", 0.3753, 0.2534, 0.6788], ["O", 0.2822, 0.6453, 0.7151], ["P", 0.0383, 0.8834, 0.7934], ["O", 0.721, 0.4058, 0.4769], ["O", 0.371, 0.7873, 0.9093], ["O", 0.7944, 0.9659, 0.84], ["O", 0.0018, 0.3552, 0.6251], ["P", 0.0596, 0.2316, 0.6219], ["O", 0.8879, 0.4136, 0.704], ["O", 0.562, 0.5852, 0.7951], ["O", 0.5632, 0.6655, 0.895], ["O", 0.2047, 0.2378, 0.6279], ["P", 0.3478, 0.8451, 0.8636], ["O", 0.2741, 0.1066, 0.5617], ["O", 0.1198, 0.2279, 0.7996], ["O", 0.5871, 0.2936, 0.6445], ["P", 0.2819, 0.3358, 0.6539], ["Mg", 0.0982, 0.0265, 0.6847], ["O", 0.5178, 0.1701, 0.9528], ["O", 0.1149, 0.999, 0.8012], ["O", 0.8845, 0.2498, 0.4911], ["O", 0.677, 0.3851, 0.809], ["O", 0.6149, 0.1636, 0.798], ["P", 0.1306, 0.7212, 0.5357], ["Mg", 0.9816, 0.308, 0.822], ["O", 0.4609, 0.932, 0.4377], ["P", 0.2168, 0.0097, 0.9143], ["O", 0.3538, 0.8667, 0.0072], ["P", 0.3049, 0.8954, 0.6399], ["O", 0.0463, 0.279, 0.9525], ["O", 0.8844, 0.8903, 0.9836], ["O", 0.1119, 0.1104, 0.7343], ["Mg", 0.8811, 0.311, 0.5474], ["O", 0.2788, 0.7972, 0.4464], ["O", 0.7704, 0.2741, 0.7512], ["O", 0.1776, 0.8212, 0.6293], ["O", 0.4701, 0.8479, 0.8432], ["O", 0.1088, 0.1144, 0.509], ["O", 0.1934, 0.3977, 0.6813], ["O", 0.7194, 0.0611, 0.9645], ["O", 0.1599, 0.5222, 0.9573], ["O", 0.2407, 0.7875, 0.8453], ["O", 0.9724, 0.4674, 0.5322], ["O", 0.7621, 0.738, 0.8301], ["O", 0.0561, 0.1995, 0.5732], ["O", 0.3774, 0.9039, 0.6023], ["O", 0.9813, 0.8335, 0.832], ["O", 0.9827, 0.6986, 0.5354], ["P", 0.6006, 0.468, 0.7769], ["O", 0.5361, 0.2096, 0.5728], ["O", 0.5026, 0.5348, 0.4539], ["P", 0.5098, 0.19, 0.6689], ["O", 0.7089, 0.7028, 0.444], ["O", 0.1106, 0.7853, 0.7679], ["O", 0.3128, 0.9845, 0.8799], ["O", 0.378, 0.5708, 0.9313], ["O", 0.1818, 0.2029, 0.4437], ["O", 0.9076, 0.3954, 0.4303], ["O", 0.3639, 0.3668, 0.9711], ["Mg", 0.4338, 0.068, 0.5866], ["O", 0.0525, 0.0131, 0.4463], ["P", 0.1709, 0.1259, 0.7746], ["O", 0.3096, 0.1201, 0.7746], ["P", 0.0857, 0.6208, 0.9295], ["O", 0.1688, 0.1441, 0.9046], ["O", 0.8238, 0.2136, 0.8225], ["O", 0.2889, 0.0124, 0.9532], ["P", 0.3607, 0.6671, 0.6806], ["O", 0.2582, 0.0076, 0.6602], ["O", 0.5297, 0.4287, 0.8725], ["Mg", 0.9423, 0.9309, 0.9259], ["O", 0.8804, 0.8683, 0.4192], ["O", 0.1481, 0.1197, 0.9982], ["O", 0.1532, 0.8528, 0.5341], ["O", 0.0102, 0.1248, 0.6442], ["O", 0.3563, 0.4056, 0.6244], ["O", 0.6214, 0.1128, 0.4212], ["O", 0.7576, 0.266, 0.5862], ["P", 0.1545, 0.0849, 0.4662], ["P", 0.1639, 0.6796, 0.6238], ["P", 0.0055, 0.7873, 0.731], ["P", 0.3624, 0.8901, 0.4682], ["O", 0.9484, 0.5921, 0.4702], ["O", 0.115, 0.9189, 0.9149], ["O", 0.4837, 0.6068, 0.6742], ["O", 0.1659, 0.6543, 0.5781], ["O", 0.7511, 0.5974, 0.9613], ["O", 0.2126, 0.3101, 0.5305], ["O", 0.7535, 0.4593, 0.8994], ["O", 0.2898, 0.6287, 0.6382], ["O", 0.9331, 0.8927, 0.7606], ["O", 0.0491, 0.8605, 0.6962], ["P", 0.9125, 0.5869, 0.5154], ["O", 0.8582, 0.8154, 0.894], ["O", 0.5079, 0.3835, 0.7587], ["O", 0.1873, 0.6301, 0.5074], ["O", 0.5563, 0.1686, 0.7101], ["O", 0.507, 0.7164, 0.9664], ["O", 0.2761, 0.0153, 0.4692], ["O", 0.032, 0.7144, 0.9622], ["Mg", 0.0269, 0.4738, 0.674], ["P", 0.5924, 0.0535, 0.9421], ["Mg", 0.4658, 0.2024, 0.7604], ["O", 0.0558, 0.6242, 0.6433], ["P", 0.0343, 0.2073, 0.9121], ["Mg", 0.6561, 0.5744, 0.4788], ["O", 0.1135, 0.6354, 0.4193]]}, "structure_after_r2scan": {"lattice_angstrom": [[10.88, 0.0, 0.0], [0.0, 10.88, 0.0], [0.0, 0.0, 33.4]], "sites_fractional": [["Si", 0.9684, 0.9783, 0.404], ["Si", 0.194, 0.3533, 0.4241], ["Si", 0.9924, 0.551, 0.4272], ["Si", 0.2182, 0.7422, 0.4057], ["Si", 0.5044, 0.042, 0.4008], ["Si", 0.7127, 0.234, 0.4053], ["Si", 0.4535, 0.4814, 0.4151], ["Si", 0.7604, 0.778, 0.4075], ["Si", 0.1742, 0.3218, 0.3579], ["Si", 0.3509, 0.1525, 0.3621], ["Si", 0.1196, 0.883, 0.3645], ["Si", 0.3673, 0.6267, 0.3701], ["Si", 0.6052, 0.3836, 0.3697], ["Si", 0.8652, 0.1296, 0.3677], ["Si", 0.6185, 0.8867, 0.3653], ["Si", 0.877, 0.6285, 0.3696], ["Si", 0.9981, 0.2454, 0.3263], ["Si", 0.2504, 0.0021, 0.3246], ["Si", 0.9981, 0.7479, 0.3258], ["Si", 0.253, 0.4996, 0.326], ["Si", 0.5008, 0.254, 0.3244], ["Si", 0.7495, 0.0012, 0.3245], ["Si", 0.497, 0.7491, 0.3273], ["Si", 0.7479, 0.5011, 0.329], ["Si", 0.125, 0.125, 0.285], ["Si", 0.375, 0.375, 0.285], ["Si", 0.125, 0.625, 0.285], ["Si", 0.375, 0.875, 0.285], ["Si", 0.625, 0.125, 0.285], ["Si", 0.875, 0.375, 0.285], ["Si", 0.625, 0.625, 0.285], ["Si", 0.875, 0.875, 0.285], ["Si", 0.0, 0.0, 0.2443], ["Si", 0.25, 0.25, 0.2443], ["Si", 0.0, 0.5, 0.2443], ["Si", 0.25, 0.75, 0.2443], ["Si", 0.5, 0.0, 0.2443], ["Si", 0.75, 0.25, 0.2443], ["Si", 0.5, 0.5, 0.2443], ["Si", 0.75, 0.75, 0.2443], ["Si", 0.125, 0.375, 0.2036], ["Si", 0.375, 0.125, 0.2036], ["Si", 0.125, 0.875, 0.2036], ["Si", 0.375, 0.625, 0.2036], ["Si", 0.625, 0.375, 0.2036], ["Si", 0.875, 0.125, 0.2036], ["Si", 0.625, 0.875, 0.2036], ["Si", 0.875, 0.625, 0.2036], ["Si", 0.0, 0.25, 0.1629], ["Si", 0.25, 0.0, 0.1629], ["Si", 0.0, 0.75, 0.1629], ["Si", 0.25, 0.5, 0.1629], ["Si", 0.5, 0.25, 0.1629], ["Si", 0.75, 0.0, 0.1629], ["Si", 0.5, 0.75, 0.1629], ["Si", 0.75, 0.5, 0.1629], ["Si", 0.125, 0.125, 0.1221], ["Si", 0.375, 0.375, 0.1221], ["Si", 0.125, 0.625, 0.1221], ["Si", 0.375, 0.875, 0.1221], ["Si", 0.625, 0.125, 0.1221], ["Si", 0.875, 0.375, 0.1221], ["Si", 0.625, 0.625, 0.1221], ["Si", 0.875, 0.875, 0.1221], ["Si", 0.9999, 0.004, 0.0823], ["Si", 0.2578, 0.2459, 0.0822], ["Si", 0.0055, 0.4966, 0.0832], ["Si", 0.2465, 0.7422, 0.0786], ["Si", 0.4999, 0.008, 0.0808], ["Si", 0.748, 0.2546, 0.0793], ["Si", 0.4902, 0.4986, 0.0789], ["Si", 0.7483, 0.7502, 0.083], ["Si", 0.1528, 0.3938, 0.0444], ["Si", 0.3947, 0.1462, 0.038], ["Si", 0.1325, 0.8868, 0.0422], ["Si", 0.3138, 0.5627, 0.0397], ["Si", 0.6176, 0.3798, 0.0373], ["Si", 0.8938, 0.145, 0.0402], ["Si", 0.6351, 0.884, 0.0423], ["Si", 0.8873, 0.6344, 0.0461], ["Si", 0.0597, 0.2381, 0.0007], ["Si", 0.2651, 0.0131, 0.0042], ["Si", 0.9877, 0.78, 0.0061], ["Si", 0.3095, 0.5013, 0.9717], ["Si", 0.5012, 0.2949, 0.9829], ["Si", 0.7886, 0.9917, 0.0062], ["Si", 0.4965, 0.8457, 0.9907], ["Si", 0.7634, 0.5125, 0.0079], ["O", 0.5899, 0.3854, 0.9511], ["O", 0.5681, 0.4504, 0.5744], ["Mg", 0.5881, 0.7166, 0.8377], ["O", 0.7187, 0.2597, 0.9037], ["O", 0.5351, 0.9393, 0.9544], ["Mg", 0.4834, 0.5055, 0.6214], ["O", 0.3379, 0.3864, 0.4287], ["O", 0.953, 0.5491, 0.9224], ["O", 0.7697, 0.6273, 0.5233], ["O", 0.4739, 0.1133, 0.6354], ["Mg", 0.1304, 0.4741, 0.5069], ["P", 0.6339, 0.3677, 0.9062], ["P", 0.8158, 0.3341, 0.4551], ["O", 0.0016, 0.6511, 0.7199], ["O", 0.933, 0.1014, 0.9107], ["P", 0.8266, 0.515, 0.9393], ["O", 0.7055, 0.5033, 0.7483], ["P", 0.4559, 0.6787, 0.9231], ["O", 0.0077, 0.297, 0.878], ["P", 0.8278, 0.4205, 0.7461], ["O", 0.3625, 0.831, 0.6668], ["P", 0.8482, 0.8432, 0.8493], ["O", 0.6288, 0.0409, 0.8973], ["Mg", 0.7739, 0.1201, 0.8719], ["P", 0.7067, 0.2524, 0.7932], ["P", 0.603, 0.3182, 0.5833], ["O", 0.8424, 0.4192, 0.9742], ["P", 0.1587, 0.2043, 0.5464], ["O", 0.4025, 0.8911, 0.508], ["O", 0.1043, 0.4494, 0.448], ["O", 0.909, 0.4373, 0.782], ["O", 0.3657, 0.2887, 0.6742], ["O", 0.2989, 0.6605, 0.7134], ["P", 0.0516, 0.8719, 0.7918], ["O", 0.7345, 0.4129, 0.4832], ["O", 0.3618, 0.7804, 0.9096], ["O", 0.8296, 0.9776, 0.8418], ["O", 0.9831, 0.3712, 0.6289], ["P", 0.0382, 0.248, 0.6233], ["O", 0.8804, 0.4305, 0.7056], ["O", 0.5566, 0.5889, 0.7988], ["O", 0.5554, 0.6607, 0.8938], ["O", 0.1827, 0.2527, 0.6319], ["P", 0.3411, 0.8445, 0.8647], ["O", 0.2599, 0.1325, 0.5635], ["O", 0.106, 0.2242, 0.7984], ["O", 0.5662, 0.3226, 0.6346], ["P", 0.2623, 0.3613, 0.6502], ["Mg", 0.088, 0.0339, 0.6813], ["O", 0.5281, 0.1657, 0.955], ["O", 0.1144, 0.9955, 0.7984], ["O", 0.8956, 0.26, 0.484], ["O", 0.662, 0.3836, 0.8085], ["O", 0.6023, 0.1663, 0.7882], ["P", 0.1247, 0.7376, 0.5315], ["Mg", 0.9719, 0.3137, 0.8201], ["O", 0.45, 0.9577, 0.4379], ["P", 0.2178, 0.0149, 0.916], ["O", 0.359, 0.8765, 0.0035], ["P", 0.2945, 0.9142, 0.6347], ["O", 0.0316, 0.2704, 0.9519], ["O", 0.8899, 0.888, 0.9857], ["O", 0.0961, 0.1116, 0.7324], ["Mg", 0.8369, 0.3493, 0.5339], ["O", 0.2808, 0.8085, 0.4468], ["O", 0.7684, 0.2835, 0.7511], ["O", 0.1667, 0.8414, 0.6229], ["O", 0.4635, 0.8485, 0.8449], ["O", 0.0952, 0.1215, 0.5116], ["O", 0.1846, 0.4319, 0.6786], ["O", 0.7286, 0.0541, 0.9648], ["O", 0.1607, 0.5168, 0.9583], ["O", 0.2324, 0.7921, 0.8458], ["O", 0.9586, 0.4902, 0.5298], ["O", 0.7601, 0.7578, 0.8292], ["O", 0.0418, 0.2181, 0.5749], ["O", 0.3708, 0.9199, 0.5981], ["O", 0.99, 0.8195, 0.8292], ["O", 0.976, 0.7212, 0.5333], ["P", 0.5904, 0.474, 0.7781], ["O", 0.5262, 0.2202, 0.5643], ["O", 0.5064, 0.5314, 0.4554], ["P", 0.4945, 0.2208, 0.6615], ["O", 0.6962, 0.7154, 0.444], ["O", 0.1375, 0.7788, 0.7686], ["O", 0.309, 0.9843, 0.8811], ["O", 0.3774, 0.5637, 0.932], ["O", 0.1659, 0.221, 0.4481], ["O", 0.8904, 0.4201, 0.4262], ["O", 0.3637, 0.3609, 0.9732], ["Mg", 0.4235, 0.0817, 0.5797], ["O", 0.035, 0.0298, 0.4474], ["P", 0.1607, 0.1289, 0.7715], ["O", 0.299, 0.1314, 0.7693], ["P", 0.0908, 0.6206, 0.9312], ["O", 0.1618, 0.1449, 0.904], ["O", 0.8092, 0.2183, 0.8219], ["O", 0.297, 0.0301, 0.953], ["P", 0.3578, 0.6858, 0.6752], ["O", 0.2471, 0.0253, 0.6552], ["O", 0.5377, 0.3939, 0.8772], ["Mg", 0.9447, 0.9255, 0.9278], ["O", 0.8687, 0.8799, 0.4204], ["O", 0.143, 0.1174, 0.9973], ["O", 0.1512, 0.8683, 0.5292], ["O", 0.9913, 0.1361, 0.6439], ["O", 0.3259, 0.4232, 0.616], ["O", 0.6087, 0.133, 0.4208], ["O", 0.7396, 0.2971, 0.5789], ["P", 0.1372, 0.0992, 0.4681], ["P", 0.1502, 0.6997, 0.6191], ["P", 0.0456, 0.7759, 0.7287], ["P", 0.3531, 0.9115, 0.4682], ["O", 0.9324, 0.6163, 0.4685], ["O", 0.1187, 0.9225, 0.9212], ["O", 0.4776, 0.6283, 0.6626], ["O", 0.162, 0.6712, 0.5737], ["O", 0.756, 0.611, 0.9655], ["O", 0.189, 0.3261, 0.5286], ["O", 0.7459, 0.4791, 0.904], ["O", 0.2714, 0.6468, 0.6364], ["O", 0.9527, 0.8655, 0.7566], ["O", 0.0865, 0.8587, 0.696], ["P", 0.9018, 0.6117, 0.514], ["O", 0.8706, 0.8112, 0.8929], ["O", 0.4944, 0.3986, 0.7579], ["O", 0.175, 0.6432, 0.5033], ["O", 0.5487, 0.2009, 0.7018], ["O", 0.5019, 0.7141, 0.966], ["O", 0.2588, 0.0288, 0.4671], ["O", 0.0416, 0.7142, 0.9649], ["Mg", 0.0154, 0.5067, 0.6759], ["P", 0.6042, 0.0548, 0.9405], ["Mg", 0.4579, 0.2163, 0.754], ["O", 0.0379, 0.6466, 0.6365], ["P", 0.0271, 0.2055, 0.9104], ["Mg", 0.6542, 0.5838, 0.4789], ["O", 0.1063, 0.6548, 0.4192]]}, "definitions": "The barrier for holes is the channel's valence edge less the insulator's, and that for electrons is the insulator's conduction edge less the channel's. By our own rule, the glass's valence edge passes over one filled level for every 20 anions, which in oxides usually puts it 0.2 to 0.7 eV under the highest, and with nitrogen can put it further. Its conduction edge passes over up to as many empty levels that are spread over fewer than ten atoms.", "notes_on_the_results": {"why_null": "Most of this design's stacks have no gap, so charge can cross their interfaces and pin the line-up. The mean barriers are left null, as are those of each stack with no gap."}, "run_times": ["r²SCAN and HSE06 on the channel's crystal in our DFT code (8 atoms): 26 s on 16 vCPUs (Intel Xeon).", "melt, quench and vibrations of the glass with PET-MAD, 6 runs (113 atoms): 2,626 to 3,773 s each on 4 vCPUs (AMD EPYC).", "r²SCAN relaxation of the glass in our DFT code, 6 runs (113 atoms): 287 to 612 s each on 16 vCPUs (AMD EPYC, Intel Xeon).", "levels of the glass in our DFT code, once with HSE06 and twice with dielectric-dependent PBE0, 6 runs (113 atoms): 266 to 525 s each on 16 vCPUs (AMD EPYC).", "melt and quench of the insulator on the channel with PET-MAD, 10 runs (226 atoms): 773 to 1,288 s each on 16 vCPUs (AMD EPYC, Intel Xeon).", "r²SCAN relaxation of the stack in our DFT code, 10 runs (226 atoms): 145 to 548 s each on 16 vCPUs (AMD EPYC, Intel Xeon)."]}